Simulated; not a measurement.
{"formula": "MgPTe3", "space_group": "R-3", "property": "band gap under pressure", "method": {"name": "r²SCAN+rVV10, from cells of slightly less and more volume with the shape and atoms relaxed, at 0 K", "program": "dft", "known_error": "In our tests of r²SCAN on nine mostly stiff crystals without moments, the gap's dE/d ln V was on average 1.0 eV from the measured one and its dE/dP 7 meV per GPa, though a soft crystal's error per GPa can be many times that."}, "notes": ["Its molecules, chains or layers are only weakly bound to one another, so the modulus, and any slope per GPa, is rough.", "The slopes leave out spin–orbit coupling, which can change them.", "The remaining notes are on the crystal's structure and ground state.", "The gap in r²SCAN+rVV10 is typically 20 to 30% too narrow, by our tests."], "caution": "Some of these results are doubtful; see the notes after them.", "structure": {"cell": {"a": 6.971, "c": 21.363}, "sites": [["Mg", "6c", 0, 0, 0.1707], ["P", "6c", 0, 0, 0.4473], ["Te", "18f", 0.0044, 0.3248, 0.0805]], "relaxed_in": "r²SCAN+rVV10", "starting_structure": "a calculated one from the Alexandria database"}, "values": {"gap_slope_with_pressure_meV_per_GPa": 2.4, "gap_slope_with_log_volume_eV": -0.05, "least_direct_gap_slope_with_log_volume_eV": -0.06, "hydrostatic_bulk_modulus_GPa": 21.2}, "ground_state": {"method": "r²SCAN+rVV10", "program": "dft", "energy_above_hull_meV_per_atom": 47, "band_gap_eV": 1.38, "band_gap_with_spin_orbit_eV": 1.32, "magnetic_order": "none"}, "notes_on_the_results": {"notes": ["With 2% less and more volume (steps of 0.02 in ln V), and the shape and atoms relaxed, the pressure changes by +0.47 and −0.38 GPa, which is a bulk modulus of 21.2 GPa. Each 1% of volume changes a by 0.15% and c by 0.70%.", "The r²SCAN+rVV10 gap changes by 0 meV when squeezed and by −2 meV when stretched, so dE/d ln V is −0.05 eV and dE/dP is 2.4 meV per GPa. The two sides differ, so that slope is rough.", "The gap stays direct, so the least direct gap has nearly the same slope.", "A slope of under 1 eV in the volume is within the method's error, so even its sign is unsure."]}, "run_times": {"this_property": ["r²SCAN+rVV10 relaxation in a fixed cell, 5 runs (10 atoms, 162 k-points): from 11 s (3 steps) to 13 s (4 steps) on 16 vCPUs (AMD EPYC), summing to 61 s.", "r²SCAN+rVV10 single point with band energies (10 atoms, 50 k-points, bands at 39 k-points): 13 s on 4 vCPUs (AMD EPYC).", "r²SCAN+rVV10 single point with band energies, 2 runs (10 atoms, 50 k-points): 6 s (bands at 38 k-points) and 9 s (bands at 39 k-points) on 16 vCPUs (AMD EPYC).", "Together these used 21 vCPU-minutes."]}}